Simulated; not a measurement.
{"series": "TiCl2* → TiCl* + Cl*, on the clean faces of conductors", "what_changes": "the face", "about": "These values are gathered from the members' own records, and the series may have further members that aren't given here. A pair of members is compared in the methods that have both. The methods disagree on it if two put it in opposite orders, each by more than any stated margin, and it's otherwise too close to tell if one is within that margin. Signs are counted likewise. A percentage is null where the mean size is within the margin. Agreement between methods doesn't show that they're right.", "quantities": [{"quantity": "the reaction's energy, in eV", "methods_and_checks": ["Plane-wave PAW DFT. rev-vdW-DF2 made the structures and vibrations, from starts that learned potentials proposed, and r²SCAN+rVV10, optB88-vdW and RPBE are single points on those structures. optB88-vdW is close kin to rev-vdW-DF2, so their agreement shows little, and RPBE has no dispersion, so it binds large fragments too weakly. A star marks what is adsorbed. Each fragment is alone in its cell on a clean face, where a film that grows is crowded and rough. Energies are electronic, with no zero-point energy unless they say so. Against 9 binding energies of H, O and small molecules on Ru, Rh and Ir, derived from measurements, the mean absolute error was 0.33 eV (29% of the mean size) in rev-vdW-DF2, 0.49 (43%) in r²SCAN+rVV10, 0.33 (29%) in optB88-vdW and 0.29 (25%) in RPBE. In rev-vdW-DF2, all of them were too strong. RPBE's error is mostly that of NH₃ and two alkanes, which it binds too weakly or not at all. In rev-vdW-DF2, 7 differences between them of over 0.2 eV (0.61 on average) were 25% off, and 100% had the right sign. So rev-vdW-DF2 missed our pass mark (0.2 eV and 25%, with differences under 50% off and 85% right in sign). Trends between faces are barely tested. No measured case had a halogen, a precursor or a large ligand, or was on Mo or a compound. In all 26 whole reactions that were checked against tabulated enthalpies (of metal halides, carbonyls and RuO₄), all four methods put the way from the gaseous precursor to the film too far uphill, by a mean 1.6 to 1.9 eV a molecule (47% to 57% of the mean size). Their spread doesn't show this error, and how it's shared among the steps is unknown."], "members": [{"member": "Al₃Ti(110)", "rev-vdW-DF2": 0.64, "r²SCAN+rVV10": 0.57, "optB88-vdW": 0.64, "RPBE": 0.4}, {"member": "C49-TiSi₂(021)", "rev-vdW-DF2": -0.32, "r²SCAN+rVV10": -0.4, "optB88-vdW": -0.3, "RPBE": -0.35}, {"member": "C54-TiSi₂(111)", "rev-vdW-DF2": 0.16, "r²SCAN+rVV10": 0.17, "optB88-vdW": 0.18, "RPBE": 0.03}, {"member": "C54-TiSi₂(131)", "rev-vdW-DF2": 0.85, "r²SCAN+rVV10": 0.92, "optB88-vdW": 0.84, "RPBE": 0.79}, {"member": "TiN(100)", "rev-vdW-DF2": 1.5, "r²SCAN+rVV10": 1.35, "optB88-vdW": 1.45, "RPBE": 1.32}, {"member": "TiSi(210)", "rev-vdW-DF2": 1.13, "r²SCAN+rVV10": 1.03, "optB88-vdW": 1.09, "RPBE": 1.02}, {"member": "Ti₅Si₃(0001)", "note": "TiCl2* has no spin in r²SCAN+rVV10, which would make the slab a stronger magnet. Its energy includes rev-vdW-DF2's change with spin less the clean slab's, of -0.05 eV. TiCl2* had the program's warning on its electronic state: unconfirmed state. TiCl* has no spin in r²SCAN+rVV10, which would make the slab a stronger magnet. Its energy includes rev-vdW-DF2's change with spin less the clean slab's, of -0.07 eV. Cl* has no spin in r²SCAN+rVV10, which would make the slab a stronger magnet. Its energy includes rev-vdW-DF2's change with spin less the clean slab's, of -0.03 eV. Cl* had the program's warning on its electronic state: unconfirmed state.", "rev-vdW-DF2": -0.51, "r²SCAN+rVV10": -0.51, "optB88-vdW": -0.47, "RPBE": -0.37}, {"member": "γ-TiAl(110)", "note": "TiCl2* has a moment, but r²SCAN+rVV10 would make the whole slab a magnet. So that method ran without spin, and its energy includes rev-vdW-DF2's change with spin, of -0.02 eV. TiCl2* has a moment in RPBE that differs from rev-vdW-DF2's by over 2 μB, so that energy may include the slab's own magnetism. TiCl* has a moment, but r²SCAN+rVV10 would make the whole slab a magnet. So that method ran without spin, and its energy includes rev-vdW-DF2's change with spin, of -0.03 eV.", "rev-vdW-DF2": 0.8, "r²SCAN+rVV10": 0.91, "optB88-vdW": 0.79, "RPBE": 0.68}], "agreement": {"margin": 0.05, "all methods but RPBE": {"on_each_member's_sign": {"agree": 8, "disagree": 0}, "on_each_pair's_order": {"agree": 27, "disagree": 0, "too_close_to_tell": 1}}, "all methods": {"on_each_member's_sign": {"agree": 7, "disagree": 0, "too_close_to_tell": 1}, "on_each_pair's_order": {"agree": 26, "disagree": 0, "too_close_to_tell": 2}}, "r²SCAN+rVV10 against rev-vdW-DF2": {"on_each_member's_sign": {"agree": 8, "disagree": 0}, "on_each_pair's_order": {"agree": 27, "disagree": 0, "too_close_to_tell": 1}, "mean_difference": -0.0262, "mean_absolute_difference_as_percent_of_the_mean_size": 10.0, "mean_absolute_difference_in_changes_between_members_as_percent_of_their_mean_size": 12.8}, "optB88-vdW against rev-vdW-DF2": {"on_each_member's_sign": {"agree": 8, "disagree": 0}, "on_each_pair's_order": {"agree": 27, "disagree": 0, "too_close_to_tell": 1}, "mean_difference": -0.00375, "mean_absolute_difference_as_percent_of_the_mean_size": 3.2, "mean_absolute_difference_in_changes_between_members_as_percent_of_their_mean_size": 4.4}, "RPBE against rev-vdW-DF2": {"on_each_member's_sign": {"agree": 7, "disagree": 0, "too_close_to_tell": 1}, "on_each_pair's_order": {"agree": 26, "disagree": 0, "too_close_to_tell": 2}, "mean_difference": -0.0912, "mean_absolute_difference_as_percent_of_the_mean_size": 17.1, "mean_absolute_difference_in_changes_between_members_as_percent_of_their_mean_size": 15.4}}}, {"quantity": "the barrier, as the rise from the reactants to the highest of them, the top and the products, in eV", "methods_and_checks": ["Plane-wave PAW DFT. rev-vdW-DF2 made the structures and vibrations, from starts that learned potentials proposed, and r²SCAN+rVV10, optB88-vdW and RPBE are single points on those structures. optB88-vdW is close kin to rev-vdW-DF2, so their agreement shows little, and RPBE has no dispersion, so it binds large fragments too weakly. A star marks what is adsorbed. Each fragment is alone in its cell on a clean face, where a film that grows is crowded and rough. Energies are electronic, with no zero-point energy unless they say so. Against 15 barriers of small molecules on Ru, Rh, Ir and NiAl, derived from measurements (three are those of functionals that match molecular beams, one of them RPBE), the mean absolute error was 0.41 eV (46% of the mean size) in rev-vdW-DF2, 0.50 (55%) in r²SCAN+rVV10, 0.35 (39%) in optB88-vdW and 0.16 (18%) in RPBE. On average rev-vdW-DF2 put the 7 from the gas 0.56 eV (77%) too low, the 5 splittings on the surface 0.29 eV (31%) too low and the 3 recombinations 0.28 eV (22%) too high. In rev-vdW-DF2, 29 differences between them of over 0.2 eV (0.87 on average) were 58% off, and 86% had the right sign. So rev-vdW-DF2 missed our pass mark (0.2 eV and 25%, with differences under 50% off and 85% right in sign). RPBE met it. Trends between faces are barely tested. No measured case had a halogen, a precursor or a large ligand, or was on Mo or a silicide. In all 26 whole reactions that were checked against tabulated enthalpies (of metal halides, carbonyls and RuO₄), all four methods put the way from the gaseous precursor to the film too far uphill, by a mean 1.6 to 1.9 eV a molecule (47% to 57% of the mean size). Their spread doesn't show this error, and how it's shared among the steps is unknown."], "members": [{"member": "Al₃Ti(110)", "rev-vdW-DF2": 0.84, "r²SCAN+rVV10": 0.79, "optB88-vdW": 0.84, "RPBE": 0.66}, {"member": "C49-TiSi₂(021)", "rev-vdW-DF2": 0.29, "r²SCAN+rVV10": 0.14, "optB88-vdW": 0.27, "RPBE": 0.02}, {"member": "C54-TiSi₂(111)", "rev-vdW-DF2": 0.42, "r²SCAN+rVV10": 0.49, "optB88-vdW": 0.43, "RPBE": 0.38}, {"member": "C54-TiSi₂(131)", "note": "On a rigid slab the saddle has no imaginary mode, so its lowest one is left out of the rates.", "rev-vdW-DF2": 1.15, "r²SCAN+rVV10": 1.27, "optB88-vdW": 1.16, "RPBE": 1.19}, {"member": "TiN(100)", "note": "On a rigid slab the saddle has no imaginary mode, so its lowest one is left out of the rates.", "rev-vdW-DF2": 1.65, "r²SCAN+rVV10": 1.62, "optB88-vdW": 1.61, "RPBE": 1.55}, {"member": "TiSi(210)", "rev-vdW-DF2": 1.14, "r²SCAN+rVV10": 1.03, "optB88-vdW": 1.09, "RPBE": 1.04}, {"member": "Ti₅Si₃(0001)", "note": "TiCl2* has no spin in r²SCAN+rVV10, which would make the slab a stronger magnet. Its energy includes rev-vdW-DF2's change with spin less the clean slab's, of -0.05 eV. TiCl2* had the program's warning on its electronic state: unconfirmed state. TiCl* has no spin in r²SCAN+rVV10, which would make the slab a stronger magnet. Its energy includes rev-vdW-DF2's change with spin less the clean slab's, of -0.07 eV. Cl* has no spin in r²SCAN+rVV10, which would make the slab a stronger magnet. Its energy includes rev-vdW-DF2's change with spin less the clean slab's, of -0.03 eV. Cl* had the program's warning on its electronic state: unconfirmed state. The top has no spin in r²SCAN+rVV10, which would make the slab a stronger magnet. Its energy includes rev-vdW-DF2's change with spin less the clean slab's, of -0.08 eV.", "rev-vdW-DF2": 0.35, "r²SCAN+rVV10": 0.39, "optB88-vdW": 0.33, "RPBE": 0.38}, {"member": "γ-TiAl(110)", "note": "TiCl2* has a moment, but r²SCAN+rVV10 would make the whole slab a magnet. So that method ran without spin, and its energy includes rev-vdW-DF2's change with spin, of -0.02 eV. TiCl2* has a moment in RPBE that differs from rev-vdW-DF2's by over 2 μB, so that energy may include the slab's own magnetism. TiCl* has a moment, but r²SCAN+rVV10 would make the whole slab a magnet. So that method ran without spin, and its energy includes rev-vdW-DF2's change with spin, of -0.03 eV. The top has a moment, but r²SCAN+rVV10 would make the whole slab a magnet. So that method ran without spin, and its energy includes rev-vdW-DF2's change with spin, of -0.06 eV. The top has a moment in RPBE that differs from rev-vdW-DF2's by over 2 μB, so that energy may include the slab's own magnetism.", "rev-vdW-DF2": 0.88, "r²SCAN+rVV10": 1.02, "optB88-vdW": 0.87, "RPBE": 0.88}], "agreement": {"margin": 0.05, "all methods but RPBE": {"on_each_member's_sign": {"agree": 8, "disagree": 0}, "on_each_pair's_order": {"agree": 25, "disagree": 0, "too_close_to_tell": 3}}, "all methods": {"on_each_member's_sign": {"agree": 7, "disagree": 0, "too_close_to_tell": 1}, "on_each_pair's_order": {"agree": 24, "disagree": 0, "too_close_to_tell": 4}}, "r²SCAN+rVV10 against rev-vdW-DF2": {"on_each_member's_sign": {"agree": 8, "disagree": 0}, "on_each_pair's_order": {"agree": 25, "disagree": 0, "too_close_to_tell": 3}, "mean_difference": 0.00375, "mean_absolute_difference_as_percent_of_the_mean_size": 10.6, "mean_absolute_difference_in_changes_between_members_as_percent_of_their_mean_size": 23.0}, "optB88-vdW against rev-vdW-DF2": {"on_each_member's_sign": {"agree": 8, "disagree": 0}, "on_each_pair's_order": {"agree": 26, "disagree": 0, "too_close_to_tell": 2}, "mean_difference": -0.015, "mean_absolute_difference_as_percent_of_the_mean_size": 2.4, "mean_absolute_difference_in_changes_between_members_as_percent_of_their_mean_size": 4.7}, "RPBE against rev-vdW-DF2": {"on_each_member's_sign": {"agree": 7, "disagree": 0, "too_close_to_tell": 1}, "on_each_pair's_order": {"agree": 25, "disagree": 0, "too_close_to_tell": 3}, "mean_difference": -0.0775, "mean_absolute_difference_as_percent_of_the_mean_size": 11.3, "mean_absolute_difference_in_changes_between_members_as_percent_of_their_mean_size": 22.8}}}]}